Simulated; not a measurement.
{"formula": "LaPd4Al6", "space_group": "P-6m2", "property": "relaxed structure and formation energy", "method": {"name": "r²SCAN", "program": "dft", "known_error": "On alloys and other crystals with few anions or none in our tests, it missed measured formation enthalpies by 0.05 eV per atom and volumes by 1.5% on average. Its competing phases and elements may have used one too. Put on one zero, their energies agreed within 0.13 meV per atom in nine of ten, but about one magnetic run in fifty ended in another state."}, "notes": ["A learned potential took the relaxation's first steps, and DFT finished it. No distortion of lower symmetry was looked for, except any that an order of spins or orbitals brings, so the crystal may be unstable against one.", "The hull is built from a list of measured and predicted phases of these elements, in the same method. Most of those were relaxed by a learned potential and then loosely by DFT, which in a few left the potential's cell as it was.", "In our tests the cohesive energies of 22 transition metals missed by 0.4 eV per atom on average, and a compound carries its elements' errors in proportion.", "The states at the Fermi level are averaged over about 0.1 eV.", "A label such as Pd1 counts that element's sites, in the structure's order.", "The formation energy is relative to double hcp La, fcc Pd (ferromagnetic in r²SCAN, unlike the real metal; the moments lower that metal by about 10 meV per Pd atom) and fcc Al.", "Our list of phases has no other structure of this formula, so none was compared."], "structure": {"cell": {"a": 7.253, "c": 4.124}, "sites": [["La", "1a", 0, 0, 0], ["Pd", "1c", "1/3", "2/3", 0], ["Pd", "3k", 0.797, 0.203, 0.5], ["Al", "3j", 0.5346, 0.4654, 0], ["Al", "3k", 0.2035, 0.7965, 0.5]], "relaxed_in": "r²SCAN", "before_relaxation": {"source": "a calculated one from the Alexandria database", "space_group": "P-6m2", "cell": {"a": 7.309, "c": 4.132}, "sites": [["La", "1a", 0, 0, 0], ["Pd", "1c", "1/3", "2/3", 0], ["Pd", "3k", 0.7974, 0.2026, 0.5], ["Al", "3j", 0.5346, 0.4654, 0], ["Al", "3k", 0.2026, 0.7974, 0.5]]}}, "values": {"formation_energy_eV_per_atom": -0.823, "energy_above_hull_meV_per_atom": 29, "cohesive_energy_eV_per_atom": 4.63, "band_gap_eV": 0.0, "states_at_fermi_level_per_eV_per_atom": 0.38, "unenhanced_sommerfeld_coefficient_mJ_per_K2_per_mol_of_atoms": 0.89, "density_g_per_cm3": 6.42, "volume_Å3_per_atom": 17.08, "magnetic_order": "none", "dimensions_of_bonding": 3, "is_polar": false, "nearest_neighbours_Å": {"Pd–Al": 2.53, "La–Pd": 3.28}, "neighbours": {"La": "6 Pd at 3.28 Å and 12 Al (6 at 3.28 and 6 at 3.65 Å)", "Pd1": "9 Al (3 at 2.53 and 6 at 2.63 Å)", "Pd2": "6 Al (2 at 2.55 and 4 at 2.64 Å), 2 Pd at 2.84 Å and 2 La at 3.28 Å", "Al1": "5 Pd (1 at 2.53 and 4 at 2.64 Å), 6 Al (2 at 2.87 and 4 at 3.03 Å) and 2 La at 3.65 Å", "Al2": "4 Pd (2 at 2.55 and 2 at 2.63 Å), 6 Al (2 at 2.82 and 4 at 3.03 Å) and 2 La at 3.28 Å"}, "lowest_mixture_of_other_formulas": [{"formula": "La2Pd9Al16", "space_group": "Immm", "share_of_atoms": 0.491, "formation_energy_eV_per_atom": -0.808, "structure_is_by_analogy": true}, {"formula": "LaPd2Al3", "space_group": "P6/mmm", "share_of_atoms": 0.327, "formation_energy_eV_per_atom": -0.877, "structure_is_from": "the Materials Project"}, {"formula": "PdAl", "space_group": "P2_13", "share_of_atoms": 0.182, "formation_energy_eV_per_atom": -0.926, "structure_is_from": "the Materials Project"}], "energy_above_that_mixture_meV_per_atom": 29}, "notes_on_the_results": {"notes": ["The relaxed crystal is itself among the listed phases, one from Alexandria.", "No lower state came from starting with parallel spins."]}, "run_times": {"relaxation_and_ground_state": ["The learned potential PET-MAD, first guess at the structure, which DFT may not use (11 atoms): 13 s on 4 vCPUs (Intel Xeon).", "r²SCAN single point, 5 runs (11 atoms): from 11 s (225 k-points, light settings) to 27 s (588 k-points) on 4 vCPUs (AMD EPYC), summing to 97 s.", "r²SCAN relaxation (11 atoms, 225 k-points, 5 steps): 28 s on 4 vCPUs (AMD EPYC).", "r²SCAN relaxation (11 atoms, 588 k-points, 4 steps): 17 s on 16 vCPUs (AMD EPYC).", "r²SCAN single point with band energies (11 atoms, 360 k-points, bands at 120 k-points): 12 s on 16 vCPUs (AMD EPYC).", "Together these used 17 vCPU-minutes."]}}